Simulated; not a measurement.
{"formula": "Fe2IrI8", "space_group": "Cm", "property": "orbital make-up of the electronic states", "method": {"name": "r²SCAN+U+rVV10 (U = 2.5 eV on Fe), with Löwdin's projections of the states", "program": "our DFT code", "known_error": "In our tests on eleven compounds of Cr to Ni, VASP's U, which acts on other orbitals than our DFT code's, gave the d states 1 to 9 points more of the valence edge, in one made the lowest empty state another band's, and moved the d states' centre up by up to 0.4 eV and the anion's p down by up to 0.6 in the five where those were compared, while another choice of orbitals often changes a share by 10 to 60% of itself."}, "notes": ["Our DFT code projects the states on free atoms' orbitals, made orthogonal by Löwdin's method, and our own script averages over energy, so counts and shares are approximate.", "A shell's centre is the mean energy of the middle 80% of its filled states, over all its element's atoms, and its marks are the means around their 10% and 90% points. Its count includes its share of the bonds, so a formally empty shell has one too.", "Energies are from the valence-band top, and states are counted down to −12 eV, or −17 for I 5p. A shell may have gaps between its marks, so its centre is a mean and needn't be a level. Weight in a distant band can pull a mark far out, and the centre too.", "The U lowers the filled states of the shell that it acts on and raises the empty ones, so these figures depend on its size.", "The shares of the highest filled and the lowest empty state are means over any states that are degenerate with them. Those within 0.3 eV can differ, since a flatter band nearby can outweigh that state.", "The rest of the states lies in shells that aren't named, such as most elements' outer s, or in no orbital, as between the atoms. Most metals' empty p shells aren't projected on, so their neighbours' counts and shares take in part of that weight.", "These states are calculated without spin–orbit coupling, which would split I 5p and Ir 5d.", "The remaining notes are on the crystal's structure and ground state.", "In our tests on five chlorides and bromides, the gap in r²SCAN with a U was up to 1.5 eV too narrow.", "With spin–orbit coupling a gap in r²SCAN+U+rVV10 is usually too narrow, so it needn't be nearer the real one than the gap without.", "r²SCAN+U+rVV10 can choose the wrong magnetic order, or give one to a crystal that really has none.", "With a U, an order of the d orbitals can distort a crystal far more than it really does."], "caution": "The crystal's structure or ground state is in some doubt; see the notes after the results.", "structure": {"cell": {"a": 14.385, "b": 8.201, "c": 6.791, "beta": 90.17}, "sites": [["Fe", "2a", 0, 0, 0], ["Fe", "2a", 0.3257, 0, 0.161], ["Ir", "2a", 0.1551, 0, 0.5831], ["I", "2a", 0.3193, 0, 0.7728], ["I", "2a", 0.4979, 0, 0.2557], ["I", "2a", 0.8301, 0, 0.9147], ["I", "2a", 0.9932, 0, 0.3844], ["I", "4b", 0.0867, 0.2352, 0.8206], ["I", "4b", 0.2274, 0.23, 0.3487]], "relaxed_in": "r²SCAN+U+rVV10 (U = 2.5 eV on Fe)", "starting_structure": "a calculated one from the Alexandria database"}, "values": {"filled_shells": {"Fe 3d": {"electrons_per_atom": 6.2, "centre_eV": -4.95, "lower_mark_eV": -6.8, "upper_mark_eV": -1.2}, "Ir 5d": {"electrons_per_atom": 7.8, "centre_eV": -2.34, "lower_mark_eV": -4.3, "upper_mark_eV": -0.4}, "I 5p": {"electrons_per_atom": 5.3, "centre_eV": -2.26, "lower_mark_eV": -4.5, "upper_mark_eV": -0.6}}, "shares_within_0.3_eV_of_the_valence_band_top_percent": {"I 5p": 70, "Ir 5d": 26, "Fe 3d": 4, "the rest": 1}, "shares_within_0.3_eV_of_the_conduction_band_bottom_percent": {"Fe 3d": 63, "I 5p": 31, "Ir 5d": 3, "the rest": 3}, "shares_of_the_highest_filled_state_percent": {"I 5p": 77, "Ir 5d": 20, "Fe 3d": 2, "the rest": 1}, "shares_of_the_lowest_empty_state_percent": {"Fe 3d": 61, "I 5p": 32, "Ir 5d": 4, "the rest": 4}}, "ground_state": {"method": "r²SCAN+U+rVV10", "program": "our DFT code", "energy_above_hull_meV_per_atom": 105, "magnetic_order": "antiferromagnetic"}, "notes_on_the_results": {"notes": ["The remaining notes are on the crystal's structure and ground state.", "The crystal's relaxation began in space group C2/m with 11 atoms in the primitive cell, and didn't keep that symmetry.", "The electrons with a U may settle in several states, and this is the lowest that a search found in this cell.", "The ground state's band edges weren't searched for again with spin–orbit coupling, so its gap with that may be too wide."]}, "run_times": {"this_property": ["Our DFT code, r²SCAN+U+rVV10 single point with density of states (22 atoms, 60 k-points, 224-point k-mesh for the density of states, spin-polarised): 21 min on 16 vCPUs (Intel Xeon)."]}}